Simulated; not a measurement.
{"formula": "YVGe", "space_group": "P4/nmm", "property": "relaxed structure and formation energy", "method": {"name": "r²SCAN", "program": "dft", "known_error": "On alloys and other crystals with few anions or none in our tests, it missed measured formation enthalpies by 0.05 eV per atom and volumes by 1.5% on average. Its competing phases and elements may have used any of our builds. Put on one zero, their energies agreed within 0.13 meV per atom in nine of ten, but about one magnetic run in fifty ended in another state."}, "notes": ["A learned potential took the relaxation's first steps, and DFT finished it. No distortion of lower symmetry was looked for, except any that an order of spins or orbitals brings, so the crystal may be unstable against one.", "The hull is built from a list of measured and predicted phases of these elements, in the same method. Most of those were relaxed by a learned potential and then loosely by DFT, which in a few left the potential's cell as it was.", "In our tests the cohesive energies of 22 transition metals missed by 0.4 eV per atom on average, and a compound carries its elements' errors in proportion.", "The states at the Fermi level are averaged over about 0.1 eV.", "The formation energy is relative to hcp Y (ferromagnetic in r²SCAN, unlike the real metal; the moments lower that metal by about 40 meV per Y atom), bcc V and diamond Ge.", "Our list of phases has no other structure of this formula, so none was compared.", "r²SCAN can give a metal moments that are too large, or that the real one lacks, and can choose the wrong order."], "values": {"formation_energy_eV_per_atom": -0.652, "energy_above_hull_meV_per_atom": 69, "cohesive_energy_eV_per_atom": 4.88, "band_gap_eV": 0.0, "states_at_fermi_level_per_eV_per_atom": 0.39, "unenhanced_sommerfeld_coefficient_mJ_per_K2_per_mol_of_atoms": 0.93, "density_g_per_cm3": 6.05, "volume_Å3_per_atom": 19.44, "magnetic_order": "ferromagnetic", "kind_of_order_is_decided_in_this_method": true, "net_moment_μB_per_formula_unit": 0.63, "dimensions_of_bonding": 3, "is_polar": false, "nearest_neighbours_Å": {"V–Ge": 2.6, "Y–Ge": 2.91}, "neighbours": {"Y": "5 Ge (4 at 2.91 and 1 at 3.31 Å), 4 V at 3.31 Å and 4 Y at 3.62 Å", "V": "4 Ge at 2.60 Å, 4 V at 2.75 Å and 4 Y at 3.31 Å", "Ge": "4 V at 2.60 Å and 5 Y (4 at 2.91 and 1 at 3.31 Å)"}, "shortest_distances_of_other_pairs_Å": {"Ge–Ge": 3.89}, "lowest_mixture_of_other_formulas": [{"formula": "Y4Ge3", "space_group": "I-43d", "share_of_atoms": 0.583, "formation_energy_eV_per_atom": -1.013, "structure_is_by_analogy": true}, {"formula": "V3Ge", "space_group": "Pm-3n", "share_of_atoms": 0.25, "formation_energy_eV_per_atom": -0.384, "structure_is_from": "the Materials Project"}, {"formula": "V7Ge", "space_group": "Pm-3", "share_of_atoms": 0.167, "formation_energy_eV_per_atom": -0.205, "structure_is_by_analogy": true}], "energy_above_that_mixture_meV_per_atom": 69}, "structure": {"origin_choice": 2, "cell": {"a": 3.885, "c": 7.727}, "sites": [["Y", "2c", 0.25, 0.25, 0.3476], ["V", "2a", 0.75, 0.25, 0], ["Ge", "2c", 0.25, 0.25, 0.7765]], "relaxed_in": "r²SCAN", "before_relaxation": {"source": "a calculated one from the Alexandria database", "space_group": "P4/nmm", "origin_choice": 2, "cell": {"a": 3.908, "c": 7.688}, "sites": [["Y", "2c", 0.25, 0.25, 0.3474], ["V", "2a", 0.75, 0.25, 0], ["Ge", "2c", 0.25, 0.25, 0.7733]]}}, "run_times": {"relaxation_and_ground_state": ["The learned potential PET-OMat, first guess at the structure, which DFT may not use (6 atoms): 7 s on 4 vCPUs (Intel Xeon).", "r²SCAN single point, 9 runs: from 7 s (6 atoms, 72 k-points, spin-polarised) to 28 s (12 atoms, 196 k-points, spin-polarised, light settings) on 4 vCPUs (AMD EPYC), summing to 2.4 min.", "r²SCAN single point, 4 runs (spin-polarised): from 12 s (12 atoms, 192 k-points, light settings) to 28 s (24 atoms, 96 k-points, light settings) on 16 vCPUs (AMD EPYC), summing to 69 s.", "r²SCAN relaxation, 2 runs (spin-polarised): 7 s (6 atoms, 384 k-points, 6 steps) and 31 s (12 atoms, 392 k-points, 5 steps) on 16 vCPUs (AMD EPYC).", "r²SCAN single point with band energies (6 atoms, 784 k-points, bands at 175 k-points, spin-polarised): 13 s on 16 vCPUs (AMD EPYC).", "Together these used 42 vCPU-minutes."]}}